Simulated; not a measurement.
{"formula": "Ca3SbBO3", "space_group": "P6_3/mmc", "property": "point defect", "of": {"defect": "O on Sb's site"}, "method": {"name": "r²SCAN supercell at one k-point, searched from several starting structures in PBEsol, corrected for its size, and set against HSE06's band edges", "program": "VASP 6.6.1, with our DFT code for the band edges and the permittivity, and pydefect 0.10.1 for the correction"}, "notes": ["Charges from +1 to −3 were calculated, in a supercell of 64 atoms whose images lie 10.3 Å apart. There, at one mean-value k-point, away from Γ, VASP relaxed 20 defect structures with PBEsol, and then, with r²SCAN, the best at each charge that the defect held. A relaxation stops, often at its first step in the second functional, once it is predicted to gain under 4 meV more in the first or 8 meV in the second, and that gain is counted. One that runs out of steps may have up to 50 meV left. The size correction (after Kumagai and Oba) uses a static permittivity of 10.0 to 13.8 by axis.", "O₂ is taken as no richer than at 1000 K and 1 bar, and all else is at 0 K.", "The remaining notes are on the crystal's structure and ground state.", "The gap in r²SCAN is typically 20 to 30% too narrow, by our tests.", "With spin–orbit coupling a gap in r²SCAN is usually too narrow, so it needn't be nearer the real one than the gap without."], "structure": {"cell": {"a": 5.132, "c": 12.781}, "sites": [["Ca", "2b", 0, 0, 0.25], ["Ca", "4f", "1/3", "2/3", 0.6135], ["Sb", "2a", 0, 0, 0], ["B", "2c", "1/3", "2/3", 0.25], ["O", "6h", 0.4879, 0.9758, 0.25]], "relaxed_in": "r²SCAN", "starting_structure": "a calculated one, made by putting other elements into a structure from the Materials Project or the Crystallography Open Database and relaxing it with the learned potential PET-OMat"}, "values": {"host_band_gap_eV": 2.89, "stable_charges": [1, 0, -1], "transition_levels": [{"charges": "+1/0", "above_valence_band_eV": 1.39, "below_conduction_band_eV": 1.51}, {"charges": "0/-1", "above_valence_band_eV": 2.22, "below_conduction_band_eV": 0.68}], "formation_energy_with_fermi_level_at_valence_band_top_eV": {"+1": 2.03, "0": 3.42, "-1": 5.64, "-2": 8.73, "-3": 12.42}, "formation_energy_with_fermi_level_in_mid_gap_eV": 3.42, "growth_for_these_energies": {"favours_the_defect": "most", "chemical_potentials_from_elements_at_0_K_eV": {"O": -4.9, "Sb": -1.2}, "in_equilibrium_with": ["solid CaB₆ from the Materials Project", "solid Ca₃(BO₃)₂ from the Materials Project", "solid CaO from the Materials Project"]}, "opposite_growth": {"chemical_potentials_from_elements_at_0_K_eV": {"O": -4.68, "Sb": 0.0}, "in_equilibrium_with": ["elemental Sb", "solid CaB₆ from the Materials Project", "solid CaSb (structure by analogy)"], "adds_to_formation_energy_eV": 0.98}, "unpaired_electrons": {"+1": 0, "0": 1, "-1": 0}, "capture_of_a_carrier": {"charge_before": 1, "captures": "electron", "zero_phonon_line_eV": 1.51, "relaxation_energy_eV": 0.68, "mean_phonon_energy_meV": 39, "huang_rhys_factor": 17.2, "classical_barrier_to_nonradiative_capture_eV": 0.25, "emission_peak_if_radiative_eV": 0.83, "emission_width_at_300_K_eV": 0.48}}, "ground_state": {"method": "r²SCAN", "program": "our DFT code", "energy_above_hull_meV_per_atom": 0, "magnetic_order": "none"}, "notes_on_the_results": {"notes": ["Aligned by the mean electrostatic potential, HSE06's valence-band top lies 0.21 eV below r²SCAN's, and its conduction-band bottom 0.16 eV above r²SCAN's, whose gap is 2.53 eV with the supercell's settings. These values leave out spin–orbit coupling, which narrows the ground state's gap by 0.16 eV. Unless it is said below, a deep level stays put while those edges move, so its depth changes by that edge's shift.", "At a charge of +1, it has 4 Ca at 2.47 to 2.51 Å, where Sb had 8 Ca at 3.20 to 3.30 Å (of which 4 Ca are now 4.09 to 4.44 Å away), and lies 1.3 Å off the site. At a charge of 0, with one unpaired electron and 33% of the atoms' spin on one O, it has 4 Ca at 2.37 to 2.47 Å, where Sb had 8 Ca at 3.20 to 3.30 Å (of which 4 Ca are now 4.31 to 4.60 Å away), and lies 1.6 Å off the site. At a charge of −1, it has 4 Ca at 2.29 to 2.40 Å, where Sb had 8 Ca at 3.20 to 3.30 Å (of which 4 Ca are now 4.48 to 4.71 Å away), and lies 1.8 Å off the site.", "At a charge of +1 the defect can capture an electron from the conduction-band bottom, which frees 1.51 eV. The atoms then move, by 2.5 amu^½ Å in mass-weighted distance, and give 0.68 eV to phonons, so the emission peaks at 0.83 eV. Of that relaxation, 0.25 eV is the correction for the cell's size, mostly for the ions' polarisation beyond it. The motion and its forces are only those within the cell. By the forces that set off that motion, the phonons' mean energy is 39 meV, and so the Huang–Rhys factor is 17. That makes the band 0.39 eV wide at half its height in the cold, and 0.48 eV at 300 K. The two states' parabolas cross 0.25 eV up, which is the classical barrier to capture without light. Any error in HSE06's gap passes into these energies. Stiff modes rule the phonons' mean energy, so the Huang–Rhys factor is a lower bound. In our tests in GaN, this method's emission peaks were 0.15 to 0.9 eV too low.", "At a charge of −2 and −3, where it isn't stable, the last carriers may be the band's own, which only so small a cell holds near the defect. The size correction reaches 1.7 eV, so the energy at a charge of −3 is less sure. Only the nearest neighbours are listed, so longer bonds may be left out. HSE06 often makes so wide a gap too narrow, by a few tenths of an eV or, in the widest, by over 2 eV, so levels may lie further from one edge or both than is given, and one just inside the true gap may be missed. The edges' error also passes into the formation energies of charged states, and of those with a shallow or localised carrier."], "on_the_method": {"known_error": "This sort of defect wasn't checked systematically, but donors' levels deeper than 0.1 eV were 0.4 eV from measured ones on average, and anion vacancies' 0.6 eV; formation energies were 0.5 eV off for Schottky and Frenkel pairs, nearly all in halides, and a like calculation of neutral oxygen vacancies was 0.8 eV off."}}, "run_times": {"this_property": ["Our DFT code, r²SCAN single point (16 atoms, 50 k-points): 10 s on 4 vCPUs (Intel Xeon).", "Our DFT code, HSE06 single point with band energies (16 atoms, 50 k-points, bands at 1 k-point): 49 s on 16 vCPUs (Intel Xeon).", "Our DFT code, r²SCAN single point with band energies (16 atoms, 108 k-points, bands at 4 k-points): 16 s on 4 vCPUs (Intel Xeon).", "Our DFT code, r²SCAN DFPT Γ-point phonons, permittivity and Born charges with their ground state (16 atoms, 81 k-points, further k-points of its own for the field's response): 46 s on 16 vCPUs (AMD EPYC).", "pydefect, finite-size charge corrections, 21 runs: 2 to 4 s each on 4 vCPUs (Intel Xeon), summing to 53 s.", "Its runs, timed or not, include those on the perfect crystal, and any on an element, but not those behind its hull of competing phases."]}}